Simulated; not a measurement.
{"formula": "LaYPS", "space_group": "R3m", "property": "optical response and colour of a metal", "method": {"name": "r²SCAN", "program": "dft", "known_error": "In our tests on 21 metals, its reflectance near 633 nm missed the measured one by 4 percentage points in the median, but by 19 to 28 in copper, TiN and AuAl₂, and in an earlier test by 38 in VN."}, "notes": ["The spectrum is that of independent particles, without local fields or spin–orbit coupling. The free electrons' damping isn't calculated, but taken as 0.1 eV. The transitions between bands are smeared by 0.1 eV, and their lifetimes, which would smooth peaks and dips, are left out.", "A reflectance is a flat surface's at normal incidence, and the colour is that of its mirror reflection in daylight. They and ε are means over polarisations. The film is free-standing and has that mean ε, and the sunlight is AM1.5G. The sphere is far smaller than the wavelength, and a value for a range is a mean over photon energy. The dip is the lowest clear local minimum from 390 to 750 nm, and its place is only rough.", "r²SCAN misplaces the f levels of La, so the transitions from or to them are unreliable.", "The lowest plasmon is taken as the first energy at which ε₁ rises through zero with an ε₂ under 2, or under 5 if that zero is sharp. The strongest peak of energy loss can lie far higher."], "values": {"unscreened_plasma_energy_of_free_electrons_eV": 4.63, "polarisation_of_plasmon_and_onset": "none, as they are those of the mean ε", "lowest_plasmon_eV": 1.67, "interband_onset_eV": null, "width_of_clear_window_above_plasmon_eV": 0.48, "reflectance_percent": {"450 nm": 27, "550 nm": 19, "633 nm": 8, "650 nm": 6}, "permittivity_at_633_nm": {"ε1": 3.1, "ε2": 0.81}, "dip_in_reflectance": {"wavelength_nm": 700, "reflectance_percent": 3}, "interband_ε2": {"0.5 eV": 5.1, "0.75 eV": 2.3, "1 eV": 1.0, "1.25 eV": 0.53, "1.5 eV": 0.35, "2 eV": 0.59, "3 eV": 5.4, "5 eV": 7.5}, "colour_CIELAB": {"L*": 49, "a*": -11, "b*": -16, "C*": 19}, "sunlight_absorbed_by_an_opaque_piece_percent": 53, "daylight_through_a_10_nm_film_percent": 78, "width_of_hyperbolic_range_eV": 0.0, "absorption_of_a_small_sphere_in_water_um2_per_um3": {"400 to 700 nm": 8.6, "700 to 1350 nm": 29}, "mean_interband_ε2_from_800_to_2500_nm": 1.5}, "structure": {"cell": {"a": 4.087, "c": 20.172}, "sites": [["La", "3a", 0, 0, 0], ["Y", "3a", 0, 0, 0.4951], ["P", "3a", 0, 0, 0.7529], ["S", "3a", 0, 0, 0.2418]], "relaxed_in": "r²SCAN", "starting_structure": "a calculated one from the Alexandria database"}, "ground_state": {"method": "r²SCAN", "program": "dft", "energy_above_hull_meV_per_atom": 24, "magnetic_order": "none"}, "notes_on_the_results": {"notes": ["The free electrons' plasma energy is 4.63 eV (4.6 across c and 4.7 along c). With the transitions between bands, the lowest plasmon lies at 1.67 eV, where the mean ε₁ rises through zero and ε₂, with the free electrons' part, is 0.81. By axis, the lowest plasmons are: 1.66 eV across c and 1.69 eV along c.", "Up to 8 eV, the mean ε₂ of the transitions between bands has a local peak of 7.8 at 4.8 eV. It is already over 1 at 0.3 eV, the lowest energy that is looked at, so no onset is given. But it falls under 1 higher up. Counting only energies below 5 eV, it stays there longest from 1.02 eV, and that stretch ends at 2.15 eV. It stays under 1 from the plasmon up to 2.15 eV, which is a clear window of 0.48 eV.", "At 633 nm, depending on the polarisation, it reflects 9% across c and 7% along c, a contrast of 2 points.", "Between 0.5 and 5 eV, a small sphere of it in water absorbs with its most prominent peak at 1.44 eV, where its cross-section for each volume is 142 μm² per μm³ and ε is −3.4 + 0.96i for the polarisation that absorbs most. The sphere's plasmon needs ε₁ near −3.5 and a small ε₂.", "From 7.13 eV to 7.60 eV, ε₁ is negative for one polarisation and positive for another. But to count as hyperbolic it has to be larger in size than ε₂ in both, and no such range is 0.05 eV wide. Within that stretch it comes nearest at 7.52 eV, where ε is −0.61 + 7.1i across c and 0.77 + 8.4i along c."]}, "run_times": {"this_property": ["r²SCAN single point with independent-particle optics (4 atoms, 784 k-points, 62 bands, k·p interpolation between the k-points): 45 s on 4 vCPUs (AMD EPYC)."]}}